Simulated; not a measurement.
{"formula": "BaTb2NiO5", "space_group": "Immm", "property": "magnetic ordering temperature, exchange couplings and magnons", "method": {"name": "r²SCAN linear response, with a classical Monte Carlo", "program": "Our DFT code and UppASD 6.0.2", "known_error": "On insulators it came within a fifth of the measured ordering temperature for 10 of 16 in our first test, but within a quarter for only 3 of 11 in a second, where it gave 0.5 to 5 times the measured one."}, "notes": ["These values belong to the calculated collinear order, which may well not be the real one, and another order would have others.", "The spins are turned slightly, with all the electrons free to relax, and the energy is mapped on E = −Σ J e·e over pairs of unit vectors, so a positive J favours parallel spins.", "The response is on a k-mesh of 75 points, with 192 empty bands and a smearing of 0.05 eV.", "The response leaves out the U with which the crystal was relaxed.", "The model leaves out anisotropy, which can hold a collinear order against a small gain.", "The Curie–Weiss temperature is much rougher than an ordering temperature, and can have the wrong sign where couplings compete.", "A coupling's neighbours are the number of such pairs that an atom of its first site has, on average.", "With the same couplings, quantum spins S would have mean-field and Curie–Weiss temperatures (S + 1)/S times as large as these classical ones.", "For Cr, Mn, Fe and Ni, r²SCAN's couplings are about 1.1 to 1.7 times too strong (judging by Alaei et al., arXiv:2504.15764). Classical spins order too low, which partly hides that in the temperature.", "The remaining notes are on the crystal's structure and ground state.", "Tb is calculated as trivalent, with its 4f electrons held in the core, so their moment and levels are left out. Its PAW file is pslibrary's, regenerated with an added f projector that was set by agreement with VASP.", "Tb's filled 4f level can really lie above the anions' bands, and narrow the gap greatly.", "In our tests on oxides of divalent Mn or Ni, the gap in r²SCAN with a U was mostly too narrow, by up to 1.8 eV.", "r²SCAN+U can choose the wrong magnetic order, or give one to a crystal that really has none."], "caution": "Some of these results are doubtful; see the notes after them.", "values": {"neel_temperature_without_4f_moments_K": null, "mean_field_temperature_without_4f_moments_K": 270, "curie_weiss_temperature_without_4f_moments_K": -255, "model_keeps_the_order": false, "magnon_bandwidth_meV": null, "mean_spins_with_what_they_induce_μB": {"Ni": 1.91}, "chief_couplings": [{"pair": "Ni–Ni", "distance_Å": 3.78, "neighbours": 2, "spins": "opposed", "J_meV": -33.6}, {"pair": "Ni–Ni", "distance_Å": 6.66, "neighbours": 8, "spins": "half opposed", "J_meV": -0.14}, {"pair": "Ni–Ni", "distance_Å": 7.55, "neighbours": 2, "spins": "parallel", "J_meV": 1.3}]}, "structure": {"cell": {"a": 3.775, "b": 5.781, "c": 11.396}, "sites": [["Ba", "2a", 0, 0, 0], ["Tb", "4j", 0.5, 0, 0.2971], ["Ni", "2c", 0.5, 0.5, 0], ["O", "2d", 0.5, 0, 0.5], ["O", "8l", 0, 0.2401, 0.3512]], "relaxed_in": "r²SCAN+U (U = 2.4 eV on Ni)", "starting_structure": "a calculated one from the Materials Project"}, "ground_state": {"method": "r²SCAN+U", "program": "our DFT code", "energy_above_hull_meV_per_atom": 3, "magnetic_order_without_4f_moments": "antiferromagnetic"}, "notes_on_the_results": {"notes": ["In this calculation it is an insulator. The 4f spins of Tb are left out, since those electrons are held in the core. So these results are for the other spins alone. In the real crystal the 4f spins couple to those, which can change the order, its temperature and its magnons, most where the other spins' own couplings are weak.", "All of one atom's couplings add up to: Ni +69.7 meV. In such a sum each counts as positive where it favours this order. The model fades them out between 7 and 14 Å, and each sum is of the faded ones, though the chief couplings are given whole. In the model, parallel spins lie 68 meV per spin above this order, with the structure held.", "Cooled in UppASD, the model ends in a spiral or canted state, 0.06 meV per spin below this order. That gain is 0.2% of the cooled state's energy. In that state the Ni–Ni pairs at 6.66 Å that are opposed in this order have a mean cosine of +0.01, and the Ni–Ni pairs at 6.66 Å that are parallel in this order have a mean cosine of −0.01.", "In a classical Monte Carlo (UppASD) the cooled state orders at 14 K, against 270 K in mean field. Since that state isn't the collinear order that was calculated, only the mean-field figure, which is nearly the same for both, is given as a value. Its couplings of over a twentieth of the strongest join the spins only into chains. The Monte Carlo's figure then rests on what little holds the order together, and on the shape of the sample that was simulated, so it isn't given as a value. Whether and where the real crystal orders would also depend on quantum fluctuations and on the anisotropy, which is left out."]}, "run_times": {"this_property": ["Our DFT code, r²SCAN single point (18 atoms, 72 k-points, spin-polarised, light settings): 10 s on 16 vCPUs (AMD EPYC).", "Our DFT code, r²SCAN single point with exchange couplings (18 atoms, 75 k-points, spin-polarised): 2.0 min on 16 vCPUs (AMD EPYC).", "UppASD, classical Heisenberg Monte Carlo temperature scan with the model's ground state and spin waves (2 spins and 92 couplings per cell, supercells of some thousands of spins): 23 s on 16 vCPUs (Intel Xeon).", "Together these used 42 vCPU-minutes."]}}